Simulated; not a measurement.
{"formula": "MnCo2Ga4", "space_group": "P4/mmm", "property": "dilute substitutional solute", "of": {"solute": "Al"}, "method": {"name": "r²SCAN supercell, relaxed in a fixed cell and corrected for its strain", "program": "dft", "known_error": "In pure non-magnetic metals, plain r²SCAN missed 22 measured heats of solution by 0.13 eV on average and up to 0.5, 32 changes of volume by 0.6 Å³ and up to 3.8, with transition metals' the worst, and 18 bindings with a vacancy by 0.07 eV and up to 0.2, and all three heats at saturation were 0.3 to 0.7 eV too high; no compound was checked; no magnet was checked in this functional."}, "notes": ["One atom of Al took the place of one of Ga or Co or Mn in an antiferromagnetic supercell of 56 atoms that repeats every 10.0 Å, and the atoms were relaxed in the fixed cell. Each of four unlike sites was calculated.", "An element's sites are numbered in the order in which the structure lists them.", "The remaining notes are on the crystal's structure and ground state.", "r²SCAN puts the magnetic metals Cr, Fe and Co too low in energy beside many of their compounds, so one that has been made can seem unstable, most of all where that element is among its competing phases.", "r²SCAN can give a metal moments that are too large, or that the real one lacks, and can choose the wrong order."], "caution": "The crystal's structure or ground state is in some doubt; see the notes after the results.", "values": {"heat_of_solution_from_its_element_eV": null, "heat_of_solution_at_saturation_eV": null, "change_of_volume_Å3_per_solute_atom": null}, "structure": {"cell": {"a": 4.041, "c": 5.855}, "sites": [["Mn", "1a", 0, 0, 0], ["Co", "1b", 0, 0, 0.5], ["Co", "1c", 0.5, 0.5, 0], ["Ga", "4i", 0, 0.5, 0.2703]], "relaxed_in": "r²SCAN", "starting_structure": "a calculated one from the Alexandria database"}, "ground_state": {"method": "r²SCAN", "program": "dft", "energy_above_hull_meV_per_atom": 31, "magnetic_order": "antiferromagnetic", "kind_of_order_is_decided_in_this_method": false}, "notes_on_the_results": {"notes": ["With the Al on Co2, a check fails. It changes the moments of atoms over 5.6 Å away by up to 0.4 μB, so the supercell has left the crystal's magnetic state. So the numbers below are only as calculated, and none counts as a value.", "Its heat of solution on Ga is −0.48 eV, counted from fcc Al (space group Fm-3m), so dissolving it gives off heat. By these energies the host lies above a mixture of other phases, and so can't grow in equilibrium. The conditions that those would set stand in for its growth, with a chemical potential, counted from the element at 0 K, of −0.15 eV for Ga. The heat would be −0.25 eV on Co2, 0.74 eV on Mn and 1.22 eV on Co1. At saturation the heat on Ga is 0.28 eV, with chemical potentials, counted from the elements at 0 K, of −0.76 eV for Al and −0.15 eV for Ga, in equilibrium with solid CoGa₂ (structure by analogy), solid MnGa from the Materials Project, solid Mn₂CoGa from our own calculations and solid CoAl from the Materials Project. That heat depends on how stable solid CoGa₂ and solid Mn₂CoGa really are, for which only a predicted structure was used. The higher the heat at saturation, the less dissolves. The host lies 31 meV per atom above its competing phases of other formulas, and is taken as level with them for the chemical potentials, which is a convention: setting them by the host and some of those phases could move a heat by many times that much.", "With the Al on Ga, relaxing moves the nearest atoms: 4 Co by under 0.01 Å; 2 Mn by 0.03 Å outwards; 5 Ga by 0.02 Å inwards on average. The Al ends 0.03 Å off the site, and as nearest neighbours has 4 Co at 2.44 to 2.55 Å, 2 Mn at 2.58 Å and 5 Ga at 2.70 to 2.87 Å. By the cell's stress and the host's bulk modulus, each atom of Al would shrink the crystal by 0.7 Å³, or 5% of a mean atom's volume. The Al has next to no moment.", "On Mn the Al would change the volume by +1.1 Å³, and has 8 Ga at 2.61 Å and 6 Co at 2.74 to 3.05 Å. On Co1 it would change the volume by +11.5 Å³, and has 8 Ga at 2.53 Å and 2 Mn at 2.83 Å.", "No site between the atoms was calculated. Each cell was relaxed again after the Al had been pushed 0.3 Å off its place, so that no symmetry could hold it. That gained no more than 0.02 eV. A lower form may still have been missed. Zero-point motion and the entropy of vibrations are left out.", "The remaining notes are on the crystal's structure and ground state.", "The magnetic order is undecided, since the lowest states are too close to rank with confidence.", "In its magnetic order, a distortion strains the crystal by up to 1.6%, which is averaged out in the structure that is given."]}, "run_times": {"this_property": ["Choice of a supercell: 1 s on 16 vCPUs (AMD EPYC).", "r²SCAN single point, 7 runs (spin-polarised): from 36 s (14 atoms, 768 k-points) to 17 min (56 atoms, 192 k-points) on 16 vCPUs (Intel Xeon), summing to 33 min.", "r²SCAN relaxation in a fixed cell, 12 runs (56 atoms, 3×3×3 k-mesh, spin-polarised): from 71 s to 6.9 min (both of those: 5 steps) on 16 vCPUs, summing to 40 min.", "Together these used 19 vCPU-hours.", "Its runs, timed or not, include those on the perfect crystal, but not any shared ones behind its elements' energies and its competing phases."]}}